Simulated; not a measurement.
{"formula": "CuPdOSe", "space_group": "P4/nmm", "property": "magnetic ground state among collinear orders", "method": {"name": "r²SCAN", "program": "dft", "known_error": "On metals with no moment on V to Ni or in an f shell in our tests, it told rightly whether a magnet has a net moment or is an antiferromagnet in 4 of 7, gave moments to 7 of 18 that have no magnetic order, and made weak magnets' moments several times too large. Its competing phases and elements may have used any of our builds. Put on one zero, their energies agreed within 0.13 meV per atom in nine of ten, but about one magnetic run in fifty ended in another state."}, "structure": {"origin_choice": 2, "cell": {"a": 4.325, "c": 6.58}, "sites": [["Cu", "2c", 0.25, 0.25, 0.2305], ["Pd", "2a", 0.75, 0.25, 0], ["O", "2c", 0.25, 0.25, 0.5105], ["Se", "2c", 0.25, 0.25, 0.7688]], "relaxed_in": "r²SCAN", "starting_structure": "a calculated one from the Open Quantum Materials Database"}, "values": {"magnetic_order": "none", "kind_of_order_is_decided_in_this_method": true, "net_moment_μB_per_formula_unit": 0.0}, "ground_state": {"method": "r²SCAN", "program": "dft", "energy_above_hull_meV_per_atom": 476}, "notes_on_the_results": {"notes": ["No lower state came from starting with parallel or opposed spins."]}}